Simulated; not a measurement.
{"formula": "C10H14CoN8O2", "space_group": "C2/m", "property": "relaxed structure and formation energy", "method": {"name": "r²SCAN+rVV10", "program": "dft", "known_error": "On molecular and organic crystals with hydrogen in our tests, none with a Hubbard U, it put 14 formation energies 0.1 eV per atom below their measured enthalpies, and made volumes 5% too small, on average. Its competing phases and elements may have used any of our builds. Put on one zero, their energies agreed within 0.13 meV per atom in nine of ten, but about one magnetic run in fifty ended in another state."}, "notes": ["The hull is built from a list of measured and predicted phases of these elements, in the same method. Most of those were relaxed by a learned potential and then loosely by DFT, which in a few left the potential's cell as it was.", "In our tests the cohesive energies of 22 transition metals missed by 0.4 eV per atom on average, and a compound carries its elements' errors in proportion.", "The formation energy leaves out zero-point energy, which matters with so much hydrogen.", "An organic compound can lie far above the hull and still keep, since its bonds change only over high barriers.", "The groups are judged by their atoms' distances, and leave out bonds to metals.", "A label such as C1 counts that element's sites, in the structure's order.", "The formation energy is relative to ferromagnetic fcc Co (lower in r²SCAN+rVV10 than its usual form), graphite, O₂ molecules, N₂ molecules and H₂ molecules.", "Its gap is called direct or indirect in the zone of the magnetic cell, which is twice as large as the crystal's primitive cell and folds its bands.", "Without a U, the gap in r²SCAN+rVV10 of a compound with moments on an open d shell can be several times too narrow.", "r²SCAN+rVV10 can choose the wrong magnetic order, or give one to a crystal that really has none."], "structure": {"cell": {"a": 12.808, "b": 7.33, "c": 8.014, "beta": 111.77}, "sites": [["Co", "2a", 0, 0, 0], ["C", "4i", 0.1796, 0, 0.3518], ["C", "4i", 0.1657, 0, 0.642], ["C", "4i", 0.3544, 0, 0.612], ["C", "8j", 0.1177, 0.3462, 0.9266], ["O", "4i", 0.0749, 0, 0.2796], ["N", "4i", 0.2323, 0, 0.5287], ["N", "4i", 0.3704, 0, 0.1437], ["N", "8j", 0.1091, 0.2011, 0.9806], ["H", "4i", 0.2334, 0, 0.2724], ["H", "4i", 0.2214, 0, 0.7823], ["H", "4i", 0.3895, 0, 0.5072], ["H", "8j", 0.1164, 0.3788, 0.3042], ["H", "8j", 0.1115, 0.1199, 0.615]], "relaxed_in": "r²SCAN+rVV10", "before_relaxation": {"source": "a measured one from the Crystallography Open Database", "space_group": "C2/m", "cell": {"a": 13.525, "b": 7.383, "c": 8.094, "beta": 112.4}, "sites": [["Co", "2a", 0, 0, 0], ["C", "4i", 0.1826, 0, 0.3466], ["C", "4i", 0.1836, 0, 0.6447], ["C", "4i", 0.3536, 0, 0.5963], ["C", "8j", 0.1142, 0.3476, 0.9199], ["O", "4i", 0.0839, 0, 0.2776], ["N", "4i", 0.2372, 0, 0.5206], ["N", "4i", 0.3667, 0, 0.144], ["N", "8j", 0.0997, 0.2068, 0.9662], ["H", "4i", 0.226, 0, 0.28], ["H", "4i", 0.238, 0, 0.759], ["H", "4i", 0.379, 0, 0.504], ["H", "8j", 0.114, 0.401, 0.329], ["H", "8j", 0.146, 0.111, 0.631]]}}, "values": {"formation_energy_eV_per_atom": -0.122, "energy_above_hull_meV_per_atom": 232, "cohesive_energy_eV_per_atom": 4.66, "band_gap_eV": 1.58, "gap_is_direct": true, "least_direct_gap_eV": 1.58, "density_g_per_cm3": 1.6, "volume_Å3_per_atom": 9.98, "magnetic_order": "antiferromagnetic", "kind_of_order_is_decided_in_this_method": true, "net_moment_μB_per_formula_unit": 0.0, "covalent_groups_of_non_metals_per_formula_unit": {"C3H7NO": 2, "C2N3": 2}, "dimensions_of_bonding": 1, "is_polar": false, "nearest_neighbours_Å": {"C–H": 1.09, "C–N": 1.17, "C–O": 1.25, "Co–N": 2.08}, "neighbours": {"Co": "4 N at 2.08 Å and 2 O at 2.09 Å [CoN₄O₂ octahedron]", "C1": "1 H at 1.10 Å, 1 O at 1.25 Å and 1 N at 1.33 Å (O–C–N 122°)", "C2 and C3": "3 H at 1.09 Å and 1 N at 1.45 to 1.46 Å", "C4": "2 N at 1.17 and 1.29 Å (175° apart)", "O": "1 C at 1.25 Å and 1 Co at 2.09 Å (C–O–Co 119°)", "N1": "3 C (1 at 1.33, 1 at 1.45 and 1 at 1.46 Å)", "N2": "2 C at 1.29 Å (121° apart)", "N3": "1 C at 1.17 Å and 1 Co at 2.08 Å (C–N–Co 146°)", "H1, H2, H3, H4 and H5": "1 C at 1.09 to 1.10 Å"}, "lowest_mixture_of_other_formulas": [{"formula": "C3H6N6", "space_group": "P2_1/c", "share_of_atoms": 0.357, "formation_energy_eV_per_atom": -0.23}, {"formula": "NH4CH2O2N", "space_group": "Ibam", "share_of_atoms": 0.314, "formation_energy_eV_per_atom": -0.731, "structure_is_from": "the Materials Project"}, {"formula": "C", "share_of_atoms": 0.186}, {"formula": "NH3", "space_group": "P2_13", "share_of_atoms": 0.114, "formation_energy_eV_per_atom": -0.365, "structure_is_from": "the Materials Project"}, {"formula": "Co", "share_of_atoms": 0.029}], "energy_above_that_mixture_meV_per_atom": 232}, "measured": ["Measured at an unlisted temperature: a = 13.525 Å, b = 7.383 Å, c = 8.094 Å and β = 112.40° (Tong et al., Acta Crystallographica E, 2003; COD 2203015). The relaxed volume is 6.5% smaller. In the measured cell, the relaxed fractional coordinates put every atom but H within 0.24 Å of its measured place, and every H within 0.44 Å. A measured place of H is often rough, above all where it was found with X-rays, which hardly see H and put it too near the atom that it is bonded to.", "Measured: volume 10.68 Å³/atom (293 K, diffraction)."], "notes_on_the_results": {"notes": ["DFT reaches this structure both by itself and after a learned potential has taken the relaxation's first steps. No distortion of lower symmetry was looked for, except any that an order of spins or orbitals brings, so the crystal may be unstable against one.", "Its volume ends 6% smaller than in the measured structure from which it began. The calculation leaves out thermal and zero-point expansion.", "The strongest bonds, judged by their lengths, form chains, and the shortest contact between those is N–H at 2.34 Å. Between atoms other than H it is C–N at 3.31 Å.", "No other structure of this formula was found to lie lower."]}, "run_times": {"relaxation_and_ground_state": ["The learned potential PET-OMat, first guess at the structure, which DFT may not use (35 atoms): 22 s on 4 vCPUs (AMD EPYC).", "r²SCAN+rVV10 single point, 14 runs (spin-polarised): from 7 s (35 atoms, 3×3×3 k-mesh) to 27 s (35 atoms, 144 k-points) on 16 vCPUs (AMD EPYC), summing to 2.8 min.", "r²SCAN+rVV10 single point (35 atoms, 3×3×3 k-mesh, light settings): 8 s on 4 vCPUs (AMD EPYC).", "r²SCAN+rVV10 relaxation, 9 runs (spin-polarised): from 11 s (35 atoms, 30 k-points, 2 steps) to 54 s (70 atoms, 72 k-points, 2 steps) on 16 vCPUs (AMD EPYC), summing to 3.8 min.", "r²SCAN+rVV10 single point with band energies, 3 runs (70 atoms, 72 k-points, spin-polarised): from 47 s (bands at 15 k-points) to 80 s (bands at 59 k-points) on 16 vCPUs (AMD EPYC), summing to 3.4 min.", "Together these used 2.7 vCPU-hours."]}}